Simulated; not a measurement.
{"formula": "LaCuSi3", "space_group": "Cmmm", "property": "orbital make-up of the electronic states", "method": {"name": "r²SCAN, with Löwdin's projections of the states", "program": "our DFT code", "known_error": "In our tests on 61 crystals, our DFT code and VASP agreed within 0.05 eV on a centre and 1 point on a share nine times in ten, but another choice of orbitals often changes a share by 10 to 60% of itself, and typically moves a centre by 0.1 eV, or by 0.3 for an early metal's d and 0.7 for a metal's p."}, "notes": ["Our DFT code projects the states on free atoms' orbitals, made orthogonal by Löwdin's method, and our own script averages over energy, so counts and shares are approximate.", "A shell's centre is the mean energy of the middle 80% of its filled states, over all its element's atoms, and its marks are the means around their 10% and 90% points. Its count includes its share of the bonds, so a formally empty shell has one too.", "Energies are from the Fermi level, and states are counted down to −12 eV, or −17 for La 5d and Si 3p. A shell may have gaps between its marks, so its centre is a mean and needn't be a level. Weight in a distant band can pull a mark far out, and the centre too.", "Densities of states are of both spins, and are converged to about 5%, except beside narrow peaks and in dips. Those at the Fermi level are averaged over about 0.1 eV, so beside a steep edge they take in its tail.", "The rest of the states lies in shells that aren't named, such as most elements' outer s, or in no orbital, as between the atoms. Most metals' empty p shells aren't projected on, so their neighbours' counts and shares take in part of that weight.", "The d shell of La is wide enough to take in part of the neighbours' states, so its weight in the filled states and at the Fermi level can be too high.", "The f shell of La is empty in the free atom, so its count is mixed in from other states, and its weight in the filled states and at the Fermi level depends much on the projection."], "values": {"filled_shells": {"La 5d": {"electrons_per_atom": 2.5, "centre_eV": -3.05, "lower_mark_eV": -8.3, "upper_mark_eV": -0.7}, "La 4f": {"electrons_per_atom": 0.2, "centre_eV": -2.21, "lower_mark_eV": -6.1, "upper_mark_eV": -0.3}, "Cu 3d": {"electrons_per_atom": 9.6, "centre_eV": -4.42, "lower_mark_eV": -5.3, "upper_mark_eV": -3.0}, "Si 3p": {"electrons_per_atom": 2.8, "centre_eV": -3.7, "lower_mark_eV": -8.1, "upper_mark_eV": -1.3}}, "states_at_the_fermi_level_per_eV_per_atom": 0.22, "mean_states_per_eV_per_atom_in_ranges_from_the_fermi_level": {"−1.5 to 0 eV": 0.3, "−0.3 to 0 eV": 0.21, "0 to 0.3 eV": 0.28, "0 to 1.5 eV": 0.43}, "shares_at_the_fermi_level_percent": {"Si 3p": 46, "La 5d": 22, "La 4f": 8, "Cu 3d": 6, "the rest": 17}, "states_at_the_fermi_level_per_eV_per_atom_of_its_element": {"La 5d": 0.25, "La 4f": 0.093, "Cu 3d": 0.071, "Si 3p": 0.17}}, "structure": {"cell": {"a": 4.097, "b": 21.373, "c": 4.225}, "sites": [["La", "4i", 0, 0.1665, 0], ["Cu", "4j", 0, 0.3918, 0.5], ["Si", "4i", 0, 0.4455, 0], ["Si", "4j", 0, 0.0543, 0.5], ["Si", "4j", 0, 0.2797, 0.5]], "relaxed_in": "r²SCAN", "starting_structure": "a calculated one from the Alexandria database"}, "ground_state": {"method": "r²SCAN", "program": "our DFT code", "energy_above_hull_meV_per_atom": 82, "magnetic_order": "none"}, "notes_on_the_results": {"notes": ["Within 1.5 eV of the Fermi level the density of states, per eV and atom and averaged over about 0.1 eV, is highest (0.64) at the upper end of that range. Within 1.5 eV of the Fermi level it is lowest (0.21) at −0.30 eV."]}, "run_times": {"this_property": ["Our DFT code, r²SCAN single point with density of states (10 atoms, 9×9×9 k-mesh, 16×16×16 k-mesh for the density of states): 40 s on 16 vCPUs (AMD EPYC)."]}}